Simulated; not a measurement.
{"what": "The passage of one Fe atom through monolayer 1H-MoS₂ with one S vacancy in the upper face.", "series": ["Metals through monolayer 1H-MoS₂ with one S vacancy in the upper face (the metal changes)", "Fe through openings in monolayer 1H-MoS₂ (the opening changes)", "Fe through sheets with one chalcogen vacancy in the upper face (the sheet changes)"], "method": "Plane-wave PAW DFT in our DFT code, with a smooth cutoff about 510 eV, Gaussian smearing of 0.01 eV, a dipole correction and a search for lower electronic states at each minimum and top. Structures, and every value that names no other method, are from r²SCAN+rVV10 on Γ alone, at its own lattice constant. The values of HSE06+rVV10, rev-vdW-DF2, RPBE are single points at those structures, and not their own minima or saddles. HSE06's rVV10 has our DFT code's own fitted damping. RPBE has no dispersion. Each value under energies includes the change that r²SCAN+rVV10 gave on a Γ-centred 3×3 k-mesh. The periodic cell is neutral, with one guest, and the sheet free-standing, with no substrate, metal film or field. Energies are static, with no zero-point or thermal terms, and with collinear spin and no spin–orbit coupling.", "search": "The learned potential PET-MAD-S 1.6 proposed the structures: it dropped the atom on up to ten spots of each face (or of one, where they're alike) and put it at 16 random places in the sheet, all within 2.4 Å of the defect's middle, and relaxed 14 ways through, of which 3 had their minima relaxed in DFT. The minima and tops given here were then relaxed in r²SCAN+rVV10, with every atom free and the cell fixed, the tops by a climbing elastic band. The atom was also dropped into the widest channel in r²SCAN+rVV10 itself. The path is the lowest over all those hops, which may be joined through copies by symmetry. Hops that looked far lower than the highest weren't climbed. No path was tried on which the atom stays behind in place of one of the sheet's, so a lower route may exist.", "lab_check": "The barriers are unchecked, as we found no measured one for a metal's passage through a known opening. Against related measurements, mostly on supported sheets or bulk crystals, r²SCAN+rVV10 missed two of our marks. Taking a top under the free atom's energy plus 0.3 eV as passable, it gave 4 of 5 reported outcomes (3 of them inferred with DFT's help), but not the only one that was blocked, Au at bilayer silica. For K on graphene it gave a binding 46% (0.46 eV) stronger, and a height just over 7% lower, than those on graphite, against marks of 25% and 7%. It met our marks on 6 bond lengths in graphene's holes (1.2% off on average; 4 are EXAFS fits of N-doped carbon powders) and on adatoms' sites and magnetism (5 of 6 right, but not Co's site).", "known_errors": "The search can miss a lower path or minimum. A second one, with other random starts and twice the effort, moved 5 of 58 random cases' barriers by over 0.1 eV: one down by 0.4 eV (53%), and four up by 8 to 14%. Another learned potential led DFT to a barrier over 0.1 eV lower in 2 of 27 (by 4 to 5%), and to such a deeper minimum in 1 of 28 (by 7% of its binding). Cells about twice as large moved 10 barriers by 0.05 eV on average (1.5% of their mean, but 45% of the smallest), and their binding energies by up to 7%, though the cases that depend most on the k-mesh weren't among them. In 4 cases VASP, on the same structures, differed by up to 0.02 eV in the barrier (at most 8%) and up to 0.13 eV in the binding energy (29% of that one).", "definitions": "A minimum counts if the guest has pulled none of the sheet's atoms from its place and lies within 3.2 Å of the defect's axis, or else only where no other was found. A landing is the lowest such one that an atom dropped from that side relaxed into, which can lie within the sheet, or at which the proposed paths stopped at over 2.1 Å from the middle on that side, if the way from there has the same top. A barrier is the path's top over that landing, so it leaves out the energy to get away again afterwards. The binding energy is the free atom's and the empty sheet's, less that of the deepest minimum that counts, which needn't lie on the path. A height is over the sheet's middle plane, as that lies about the atom. The solid metal is bcc Fe.", "empty_sheet": {"cell": "Mo27S53", "unstrained_lattice_constant_A": 3.172, "faces_are_alike": false, "widest_straight_channel_radius_to_the_nuclei_A": 1.76, "cell_moment_muB": {"r²SCAN+rVV10": 0.0, "HSE06+rVV10": 0.0, "rev-vdW-DF2": 0.0, "RPBE": 0.0}, "highest_filled_and_lowest_empty_level_from_the_upper_vacuum_eV": {"r²SCAN+rVV10": [-6.08, -4.83], "HSE06+rVV10": [-6.37, -4.65]}, "about": "This is the lowest form that was found from starts near the plain cut. One whose atoms have hopped to other sites could be lower.", "largest_move_as_the_opening_relaxed_A": 0.1}, "free_atom_moment_muB": {"r²SCAN+rVV10": 4.0, "HSE06+rVV10": 4.0, "rev-vdW-DF2": 4.0, "RPBE": 4.0}, "outcome": "In r²SCAN+rVV10 the cell's moment is 4 μB at the upper landing and 2 at the top, so the barrier assumes that the spin changes freely on the way.", "energies": {"barrier_from_above_eV": {"r²SCAN+rVV10": 3.48, "HSE06+rVV10": 4.14, "rev-vdW-DF2": 2.94, "RPBE": 3.31}, "barrier_from_below_eV": {"r²SCAN+rVV10": 2.07, "HSE06+rVV10": 2.74, "rev-vdW-DF2": 1.51, "RPBE": 1.98}, "binding_energy_eV": {"r²SCAN+rVV10": 3.76, "HSE06+rVV10": 3.41, "rev-vdW-DF2": 3.67, "RPBE": 2.96}, "top_over_the_free_atom_eV": {"r²SCAN+rVV10": -0.29, "HSE06+rVV10": 0.73, "rev-vdW-DF2": -0.73, "RPBE": 0.35}, "deepest_minimum_over_the_solid_metal_eV": {"r²SCAN+rVV10": 1.12}, "top_over_the_solid_metal_eV": {"r²SCAN+rVV10": 4.6}, "deepest_minimum_over_an_adatom_on_the_perfect_sheet_eV": {"r²SCAN+rVV10": -1.69, "HSE06+rVV10": -2.37, "rev-vdW-DF2": -1.38, "RPBE": -1.39}, "top_over_an_adatom_on_the_perfect_sheet_eV": {"r²SCAN+rVV10": 1.79, "HSE06+rVV10": 1.77, "rev-vdW-DF2": 1.56, "RPBE": 1.92}}, "agreement": {"barrier_from_above": "The 4 functionals span 1.20 eV (34% of r²SCAN+rVV10's value), and agree on the sign.", "binding_energy": "The 4 functionals span 0.80 eV (21% of r²SCAN+rVV10's value), and agree on the sign.", "top_over_the_free_atom": "The 4 functionals span 1.46 eV (503% of r²SCAN+rVV10's value), and differ in sign."}, "rates": {"about": "log₁₀ of the passages a second of an atom at the upper landing, by Arrhenius's law with an assumed, and not calculated, attempt frequency of 10¹³ per second. It leaves out getting away on the far side, and the atom's leaving by easier ways.", "at_100_C": {"r²SCAN+rVV10": -34.0, "HSE06+rVV10": -42.9, "rev-vdW-DF2": -26.7, "RPBE": -31.7, "spread_in_decades": 16.2}, "at_400_C": {"r²SCAN+rVV10": -13.1, "HSE06+rVV10": -18.0, "rev-vdW-DF2": -9.0, "RPBE": -11.8, "spread_in_decades": 9.0}}, "landing_from_above": {"height_A": 1.81, "nearest_neighbours_A": {"Mo": [2.56, 2.56, 2.66]}, "guest_hirshfeld_moment_muB": 3.33, "guest_bader_charge_e": 0.49, "largest_move_of_a_sheet_atom_A": 0.12, "cell_moment_muB": {"r²SCAN+rVV10": 4.0, "HSE06+rVV10": 4.0, "rev-vdW-DF2": 2.0, "RPBE": 2.0}, "highest_filled_and_lowest_empty_level_from_the_upper_vacuum_eV": {"r²SCAN+rVV10": [-5.03, -4.64], "HSE06+rVV10": [-5.44, -4.5]}}, "landing_from_below": {"height_A": -2.83, "nearest_neighbours_A": {"S": [2.24, 2.24, 2.26], "Mo": [2.82]}, "guest_hirshfeld_moment_muB": 2.76, "guest_bader_charge_e": 0.78, "largest_move_of_a_sheet_atom_A": 0.08, "cell_moment_muB": {"r²SCAN+rVV10": 2.0, "HSE06+rVV10": 2.0, "rev-vdW-DF2": 2.0, "RPBE": 2.0}, "highest_filled_and_lowest_empty_level_from_the_upper_vacuum_eV": {"r²SCAN+rVV10": [-5.3, -4.77], "HSE06+rVV10": [-5.76, -4.53]}}, "top_of_the_path": {"height_A": -0.3, "nearest_neighbours_A": {"Mo": [2.21, 2.23, 2.26], "S": [2.24, 2.28, 2.28, 2.45, 2.48]}, "guest_hirshfeld_moment_muB": 1.7, "guest_bader_charge_e": 0.47, "largest_move_of_a_sheet_atom_A": 0.43, "cell_moment_muB": {"r²SCAN+rVV10": 2.0, "HSE06+rVV10": 2.0, "rev-vdW-DF2": 2.0, "RPBE": 2.0}, "highest_filled_and_lowest_empty_level_from_the_upper_vacuum_eV": {"r²SCAN+rVV10": [-5.41, -4.95], "HSE06+rVV10": [-5.75, -4.71]}, "energy_of_bending_the_sheet_alone_eV": 3.51}, "path": {"about": "From above to below, in r²SCAN+rVV10, without the finer mesh. Energies count from the landing from above, and the images' include the smearing's entropy.", "steps": [{"minimum_eV": 0.0, "height_A": 1.81, "nearest_neighbours_A": {"Mo": [2.56, 2.56, 2.66]}}, {"hop": "climbed", "top_eV": 3.46, "images_height_A": [1.81, 1.74, 1.13, 0.39, -0.3, -0.68, -1.41, -2.02, -2.47], "images_eV": [0.0, 0.16, 1.12, 2.76, 3.46, 3.24, 2.31, 1.95, 1.44], "images_cell_moment_muB": [4.0, 2.0, 2.0, 2.0, 2.0, 2.0, 2.0, 2.0, 2.0]}, {"minimum_eV": 1.44, "height_A": -2.47, "nearest_neighbours_A": {"S": [2.15, 2.15, 2.16]}}, {"hop": "climbed", "top_eV": 1.95, "images_height_A": [-2.47, -2.73, -2.9, -2.91, -2.83], "images_eV": [1.44, 1.72, 1.96, 1.66, 1.4], "images_cell_moment_muB": [2.0, 2.0, 2.0, 2.0, 2.0]}, {"minimum_eV": 1.4, "height_A": -2.83, "nearest_neighbours_A": {"S": [2.24, 2.24, 2.26], "Mo": [2.82]}}], "crosses_this_far_from_the_axis_A": 1.8, "higher_paths_tops_eV": [3.7]}, "structures": {"about": "Cartesian positions in Å, from r²SCAN+rVV10, of the guest and of 24 of the sheet's atoms about its way.", "cell": [[14.276, 8.242, 0.0], [-14.276, 8.242, 0.0], [0.0, 0.0, 17.0]], "empty": ["Mo 3.14 -1.81 -0.03", "S 4.72 -2.73 1.55", "S 4.76 -2.75 -1.55", "Mo 1.53 0.89 -0.08", "S 3.08 0.00 1.52", "S 3.16 0.02 -1.60", "Mo 4.74 0.92 0.00", "Mo -1.53 0.89 -0.08", "S 0.00 0.00 -1.65", "S -1.54 2.67 1.52", "S -1.60 2.73 -1.60", "Mo 0.00 3.63 -0.03", "S 1.54 2.66 1.52", "S 1.60 2.73 -1.60", "Mo 3.16 3.65 0.00", "Mo -3.14 -1.81 -0.03", "S -1.54 -2.66 1.52", "S -1.56 -2.75 -1.60", "Mo 1.58 -4.56 0.00", "Mo 0.00 -1.77 -0.08", "S 1.54 -2.66 1.52", "S 1.56 -2.75 -1.60", "S -3.08 0.00 1.52", "S -3.16 0.02 -1.60"], "landing_from_above": ["Fe 0.19 -0.11 1.72", "Mo 3.15 -1.82 -0.03", "S 4.72 -2.73 1.56", "S 4.77 -2.75 -1.54", "Mo 1.59 0.97 -0.14", "S 3.06 0.02 1.52", "S 3.21 -0.01 -1.61", "Mo 4.74 0.92 0.00", "Mo -1.53 0.88 -0.05", "S 0.01 0.00 -1.65", "S -1.51 2.68 1.54", "S -1.59 2.74 -1.58", "Mo 0.01 3.66 -0.03", "S 1.56 2.71 1.51", "S 1.60 2.81 -1.64", "Mo 3.17 3.67 -0.02", "Mo -3.16 -1.84 -0.03", "S -1.57 -2.70 1.51", "S -1.64 -2.79 -1.64", "Mo 1.58 -4.56 0.00", "Mo -0.05 -1.86 -0.14", "S 1.52 -2.66 1.52", "S 1.61 -2.77 -1.61", "S -3.08 -0.03 1.54", "S -3.17 0.01 -1.58"], "landing_from_below": ["Fe 1.62 0.94 -2.89", "Mo 3.14 -1.84 -0.04", "S 4.72 -2.73 1.55", "S 4.77 -2.76 -1.55", "Mo 1.54 0.95 -0.07", "S 3.08 0.01 1.50", "S 3.20 -0.01 -1.61", "Mo 4.75 0.92 -0.01", "Mo -1.54 0.89 -0.08", "S -0.01 -0.01 -1.64", "S -1.53 2.67 1.52", "S -1.61 2.74 -1.59", "Mo -0.01 3.65 -0.04", "S 1.54 2.71 1.53", "S 1.60 2.79 -1.61", "Mo 3.18 3.67 -0.01", "Mo -3.15 -1.82 -0.04", "S -1.55 -2.68 1.52", "S -1.60 -2.79 -1.62", "Mo 1.58 -4.57 -0.01", "Mo -0.04 -1.83 -0.12", "S 1.52 -2.68 1.50", "S 1.59 -2.77 -1.61", "S -3.07 -0.01 1.53", "S -3.17 0.02 -1.59"], "top_of_the_path": ["Fe 1.60 -0.88 -0.42", "Mo 3.49 -2.02 -0.09", "S 4.88 -2.81 1.62", "S 4.99 -2.88 -1.64", "Mo 1.59 1.31 -0.14", "S 3.07 -0.02 1.33", "S 3.26 0.00 -1.71", "Mo 4.78 0.93 -0.05", "Mo -1.61 0.89 -0.08", "S -0.05 0.04 -1.64", "S -1.53 2.66 1.53", "S -1.61 2.76 -1.57", "Mo 0.00 3.71 -0.02", "S 1.56 2.85 1.59", "S 1.59 2.99 -1.72", "Mo 3.17 3.74 -0.02", "Mo -3.24 -1.86 -0.03", "S -1.71 -2.76 1.59", "S -1.78 -2.86 -1.70", "Mo 1.58 -4.59 -0.02", "Mo -0.36 -1.96 -0.13", "S 1.52 -2.61 1.35", "S 1.63 -2.81 -1.65", "S -3.10 -0.04 1.54", "S -3.22 0.00 -1.58"]}, "run_times": ["relaxation with r²SCAN+rVV10 in our DFT code (3 atoms): 6 s on 8 vCPUs (AMD EPYC).", "starting structures, relaxed by the learned potential PET-MAD-S 1.6 (80 atoms): 50 s on 4 vCPUs (AMD EPYC).", "r²SCAN+rVV10 relaxations in our DFT code, with searches for lower electronic states, 31 runs (80 to 81 atoms): 90 to 1,416 s each on 16 vCPUs (AMD EPYC).", "a search for resting places and paths, by the learned potential PET-MAD-S 1.6 (81 atoms): 2,571 s on 8 vCPUs (AMD EPYC).", "r²SCAN+rVV10 climbing elastic band in our DFT code, with a search for lower electronic states at its top, 10 runs (81 atoms): 1,919 to 5,305 s each on 16 vCPUs (AMD EPYC).", "single points in our DFT code, with searches for lower electronic states, by r²SCAN+rVV10, rev-vdW-DF2, RPBE, 5 runs (1 to 81 atoms): 396 to 1,788 s each on 16 vCPUs (AMD EPYC).", "HSE06+rVV10 single point in our DFT code, started from r²SCAN+rVV10's, with searches for lower electronic states, 5 runs (1 to 81 atoms): 28 to 105 s each on one H200.", "single points in our DFT code, with searches for lower electronic states, by r²SCAN+rVV10 (80 atoms): 345 s on 16 vCPUs (AMD EPYC).", "r²SCAN+rVV10 relaxation of the solid metal in our DFT code (1 atoms): 9 s on 8 vCPUs (AMD EPYC)."]}